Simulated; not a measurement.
{"subject": "2H-MoSe₂ with P on 1% of the Se sites (3.2×10²⁰ cm⁻³)", "series": ["Dopants on 1% of the Se sites of 2H-MoSe₂ (3.2×10²⁰ cm⁻³)", "P on Se in 2H-MoSe₂"], "host": {"name": "2H-MoSe₂", "space_group": "P6_3/mmc", "conventional_vectors_ang": {"a": [3.305, 0.0, 0.0], "b": [-1.653, 2.863, 0.0], "c": [0.0, 0.0, 13.093]}, "about": "Its lattice was relaxed beforehand in our DFT code, with r²SCAN+rVV10. It's the bulk layered crystal, and not a monolayer. Where the cell has several layers, only one holds a dopant.", "conduction_edge_at": "0.54 of the way from Γ to K", "valence_edge_at": "Γ"}, "cell": {"about": "One neutral dopant in a periodic cell with the undoped lattice, so the dopants form an ordered array, all of them substitutional, with no pairs, clusters or compensating defects. It doesn't show whether so much can be dissolved, or how much of it would be active in a real sample. In particular, one neutral dopant can't form a negative DX centre by taking another's electron.", "formula": "Mo50Se99P", "nearest_dopants_apart_ang": 13.1, "vectors_ang": [[0.0, 0.0, -13.093], [8.263, -14.313, 0.0], [-16.527, 0.0, 0.0]]}, "structure": {"method": "r²SCAN+rVV10 in VASP 6.6.1 (our patched build), on a k-mesh of 3×3×3, through Γ, with our own optimiser. PBEsol first relaxed 6 starts with no symmetry in a cell of 72 atoms: the dopant on its site, with its neighbours moved out or in, with a bond broken in either of two ways, and shaken. r²SCAN+rVV10 then relaxed the lowest few there, each with the symmetry that it nearly had, and the best once more with no symmetry and a bond stretched. The lowest, and up to three others that might be lower at this concentration, were then relaxed in this cell. A form with less symmetry is taken only if it's lower by about 0.03 eV. In r²SCAN+rVV10, a dopant whose valence differs from the replaced atom's began with a moment, and unless one is given lost it, or was lower without it. A hybrid's own relaxation, which wasn't run, might trap a carrier that this leaves free.", "site": "Se site, beside 3 Mo", "point_group": "3m", "keeps_the_site's_symmetry": true, "dopant's_move_ang": 0.13, "bonds_ang": ["Mo 2.421", "Mo 2.421", "Mo 2.421"], "the_replaced_atom's_bonds_ang": ["Mo 2.530", "Mo 2.530", "Mo 2.530"], "atoms_near_the_dopant_ang": ["P 0.000 0.000 0.000", "Mo 1.627 -0.940 1.526", "Mo -1.628 -0.940 1.526", "Mo 0.000 1.879 1.526", "Se 0.000 0.000 3.218", "Se -3.288 0.001 -0.136", "Se 3.288 0.001 -0.136", "Se 1.643 -2.848 -0.136", "Se -1.643 -2.848 -0.136", "Se -1.645 2.847 -0.136", "Se 1.645 2.847 -0.136", "Se 1.648 -0.952 -3.345", "Se -1.648 -0.952 -3.345", "Se 0.000 1.903 -3.345", "Mo 0.000 -3.826 1.516", "Mo -3.313 1.913 1.516", "Mo 3.313 1.913 1.516"]}, "lattice_strain": {"method": "r²SCAN+rVV10 in VASP 6.6.1 (our patched build): the doped cell's stress, less the undoped cell's and corrected for the plane waves' cutoff and the forces left on its atoms, over the host's stiffness. This is the strain that would free the cell, to first order, averaged over the dopant's orientations. It includes the free carriers' own effect. The bands below are at the undoped lattice, and the gap's further change is the undoped host's under this strain, in r²SCAN+rVV10.", "known_error": "Against measured lattices, for 17 dopants in Si, Ge, diamond, GaAs, GaSb and two oxides, the median error in the strain over the dopants' density was 0.25 Å³, or 9%, with every sign right, which passed our check. In those oxides, Nb's in SrTiO₃ was 1% too large, and Sn's in In₂O₃ 37% too small. It has no layered host.", "mean_linear_strain_percent": -0.102, "by_axis_percent": {"across c": 0.053, "along c": -0.412}, "linear_strain_over_the_dopants'_density_ang3": -3.16, "gap's_further_change_eV": -0.021}, "bands": {"method": "Each method is a self-consistent run in VASP 6.6.1 (our patched build) on the structure above, with a Gaussian smearing of 0.08 eV and no spin–orbit coupling. Our own script unfolds its orbitals by projecting them on the host's Bloch states. A doped cell's band edge is where most of the weight of the host's edge state has gone, so the dopant's own states may lie in the gap beyond it. Where the dopant splits degenerate states, an edge or valley is the mean of those that fold onto one k-point of the cell. Changes are from the same cell with no dopant, and an edge's own shift is against the mean potential at the cores of the host's atoms beyond the dopant's neighbours. A share on an atom is that of the weight within all the atoms' spheres. Carriers count as free where over half of their orbital (or 35%, if that gives a whole number of them) lies on the host's few states nearest the edge, or nearly all on its nearest dozen, and the edge itself holds some. Two filled orbitals that share one such state evenly count as one. The plane waves reach 330 eV, with the PAW files Mo_sv, P_GW and Se_GW. The undoped host's Fermi surface for that many carriers comes from fine k-meshes of its primitive cell, in the same method, at 0 K, and gives the rigid bands' values. The unfolded band's shift and slope at one pair of k-points then give the values with the dopant, and those with the same carriers in a uniform background in its place. Those points lie away from the array's Bragg planes, on HSE06's surface for the nearest of 0.5, 1, 2 or 3 carriers in the cell. An ordered array also slows an orbital just by mixing in the host's states that it folds nearby, as a random alloy wouldn't. So the slope is divided by that which the same mixture of up to 14 of the nearest would have in the rigid bands. The Fermi level and the edges keep the array's repulsion between those states, except among nearly level ones, whose mean is taken. The optical mass is ne²/ε₀ωp², with ωp unscreened, so a measured plasma edge lies lower by about √ε∞. It has no enhancement by phonons. None of these functionals has the carriers' dynamical screening, which narrows a real doped crystal's gap, and only the hybrid has part of their exchange.", "known_error": "The masses missed our check against measured plasma energies: for 10 pairs of host and dopant, HSE06's median error was 32%, and the meta-GGAs' 19 to 34%. In HSE06, Mo in In₂O₃ got no mass, and counts as a miss. P in Ge was within 1%, Sn in In₂O₃ about 10% too light, C in GaAs 45% too heavy, and Nb in SrTiO₃ 65% too light. Two labs' masses for Al in ZnO themselves differ by a factor of 1.8. The rise of the absorption edge, or of the Fermi level over the valence edge, missed our check: for 10 donors in oxides and GaN, HSE06's was always above the measured one, by a median of 0.24 eV, or 82%, and the meta-GGAs' by 0.23 to 0.29 eV. It had the right order in 39 of the 41 pairs of one lab's samples that differ by over 0.05 eV. The gap's narrowing by carriers missed our check: for Si in β-Ga₂O₃ and Zn in GaAs, HSE06 gave only about 12% of that inferred from measurements, and the meta-GGAs about 5%. In our tests on F in ZnO and Al in Si, a cutoff of 620 eV with finer grids moved the meta-GGAs' change of gap, Fermi level and mass by at most 1%. For Al in 54 atoms of Si, a finer k-mesh moved HSE06's by 3%, 1% and under 1%. The array's shape matters. For 147 dopants in two shapes of cell, scaled to one concentration, r²SCAN's change of gap differed by a median of 0.012 eV (28% of it), and for one in ten by over 0.04 eV, or more than its own size. Between two shapes of cell, for 120 donors and acceptors in r²SCAN, the dopant's effect on the Fermi level differed by a median of 0.006 eV (2% of its depth), and for one in ten by over 0.04 eV (9%). Its effect on the mass differed by under 4% of the mass for nine in ten. ", "r²SCAN, a meta-GGA": {"k_mesh": "3×3×3, through Γ", "spin": "It was started with a moment, and lost it.", "outcome": "Each dopant gives 1 free hole to the host's valence band, or 3.2×10²⁰ cm⁻³.", "undoped_gap_eV": 0.998, "gap_change_eV": -0.047, "conduction_edge": {"shift_eV": 0.015, "weight_kept_percent": 99, "on_the_dopant_percent": 0.1}, "valence_edge": {"shift_eV": 0.062, "weight_kept_percent": 91, "on_the_dopant_percent": 3.4, "split_between": [{"shift_eV": -0.38, "weight_percent": 8}, {"shift_eV": 0.064, "weight_percent": 91}]}, "next_valleys": [{"band": "conduction", "at": "0.25 of the way from K to H", "from_the_edge_when_undoped_eV": 0.179, "change_eV": -0.011}, {"band": "valence", "at": "K", "from_the_edge_when_undoped_eV": 0.323, "change_eV": 0.027}], "free_holes": {"with_the_dopant": {"fermi_level_below_the_valence_edge_eV": 0.136, "fermi_level_below_the_conduction_edge_eV": 1.086, "optical_mass_in_electron_masses": 1.06, "unscreened_plasma_energy_eV": 0.648}, "undoped_in_a_uniform_background": {"gap_change_eV": 0.004, "fermi_level_below_the_valence_edge_eV": 0.179, "optical_mass_in_electron_masses": 0.949, "unscreened_plasma_energy_eV": 0.685}, "undoped_with_rigid_bands": {"fermi_level_below_the_valence_edge_eV": 0.18, "optical_mass_in_electron_masses": 0.946, "optical_mass_by_axis": {"across c": 0.864, "along c": 1.17}, "unscreened_plasma_energy_eV": 0.686, "states_at_the_fermi_level_per_eV_cm3": 2.7e+21}, "rigid_bands'_change_with_spin_orbit_coupling": {"fermi_level's_depth_eV": 0.001, "optical_mass_percent": -1}}, "band_at_the_fermi_surface": {"slope_over_the_undoped_band's": 0.89, "with_only_the_seven_nearest_put_down_to_the_array": 0.83, "with_the_array's_own_slowing": 0.53, "weight_kept_percent": 61, "on_the_dopant_percent": 7.8, "mostly_in_its_shell": "p", "on_the_replaced_atom_when_undoped_percent": 0.3}, "notes": ["It may also have a state with a moment, as another method does. Their energies weren't compared.", "The mass with the dopant is rough, and may change much with the cell, since the band keeps only 61% of its weight at the sampled k-points."]}, "TASK, a meta-GGA made for band gaps": {"k_mesh": "3×3×3, through Γ", "spin": "It was started with a moment, and lost it.", "outcome": "Each dopant gives 1 free hole to the host's valence band, or 3.2×10²⁰ cm⁻³.", "undoped_gap_eV": 1.223, "gap_change_eV": -0.055, "conduction_edge": {"shift_eV": 0.014, "weight_kept_percent": 99, "on_the_dopant_percent": 0.1}, "valence_edge": {"shift_eV": 0.069, "weight_kept_percent": 90, "on_the_dopant_percent": 3.6, "split_between": [{"shift_eV": -0.39, "weight_percent": 9}, {"shift_eV": 0.072, "weight_percent": 90}]}, "next_valleys": [{"band": "conduction", "at": "0.25 of the way from K to H", "from_the_edge_when_undoped_eV": 0.032, "change_eV": -0.01}, {"band": "valence", "at": "K", "from_the_edge_when_undoped_eV": 0.33, "change_eV": 0.029}], "free_holes": {"with_the_dopant": {"fermi_level_below_the_valence_edge_eV": 0.141, "fermi_level_below_the_conduction_edge_eV": 1.308, "optical_mass_in_electron_masses": 1.0, "unscreened_plasma_energy_eV": 0.666}, "undoped_in_a_uniform_background": {"gap_change_eV": 0.003, "fermi_level_below_the_valence_edge_eV": 0.19, "optical_mass_in_electron_masses": 0.9, "unscreened_plasma_energy_eV": 0.703}, "undoped_with_rigid_bands": {"fermi_level_below_the_valence_edge_eV": 0.19, "optical_mass_in_electron_masses": 0.898, "optical_mass_by_axis": {"across c": 0.827, "along c": 1.08}, "unscreened_plasma_energy_eV": 0.704, "states_at_the_fermi_level_per_eV_cm3": 2.6e+21}}, "band_at_the_fermi_surface": {"slope_over_the_undoped_band's": 0.89, "with_only_the_seven_nearest_put_down_to_the_array": 0.82, "with_the_array's_own_slowing": 0.52, "weight_kept_percent": 60, "on_the_dopant_percent": 8.2, "mostly_in_its_shell": "p", "on_the_replaced_atom_when_undoped_percent": 0.3}, "notes": ["It may also have a state with a moment, as another method does. Their energies weren't compared.", "The mass with the dopant is rough, and may change much with the cell, since the band keeps only 59% of its weight at the sampled k-points."]}, "LAK, a meta-GGA made for gaps and bonding": {"k_mesh": "3×3×3, through Γ", "spin": "It was started with a moment, and the array's moments are all parallel. An edge's level is the two spins' mean.", "outcome": "Each dopant gives 1 free hole to the host's valence band, or 3.2×10²⁰ cm⁻³.", "undoped_gap_eV": 1.063, "gap_change_eV": -0.049, "conduction_edge": {"shift_eV": 0.016, "weight_kept_percent": 99, "on_the_dopant_percent": 0.1, "minority_spin_over_majority_eV": 0.002}, "valence_edge": {"shift_eV": 0.064, "weight_kept_percent": 90, "on_the_dopant_percent": 3.2, "split_in_the_minority_spin_between": [{"shift_eV": -0.378, "weight_percent": 9}, {"shift_eV": 0.076, "weight_percent": 90}], "minority_spin_over_majority_eV": 0.023}, "next_valleys": [{"band": "conduction", "at": "0.25 of the way from K to H", "from_the_edge_when_undoped_eV": 0.172, "change_eV": -0.009}, {"band": "valence", "at": "K", "from_the_edge_when_undoped_eV": 0.315, "change_eV": 0.03}], "free_holes": {"with_the_dopant": {"fermi_level_below_the_valence_edge_eV": 0.139, "fermi_level_below_the_conduction_edge_eV": 1.152, "optical_mass_in_electron_masses": 1.03, "unscreened_plasma_energy_eV": 0.656}, "undoped_in_a_uniform_background": {"gap_change_eV": 0.001, "fermi_level_below_the_valence_edge_eV": 0.182, "optical_mass_in_electron_masses": 0.937, "unscreened_plasma_energy_eV": 0.689}, "undoped_with_rigid_bands": {"fermi_level_below_the_valence_edge_eV": 0.182, "optical_mass_in_electron_masses": 0.936, "optical_mass_by_axis": {"across c": 0.87, "along c": 1.1}, "unscreened_plasma_energy_eV": 0.69, "states_at_the_fermi_level_per_eV_cm3": 2.7e+21}}, "band_at_the_fermi_surface": {"slope_over_the_undoped_band's": 0.91, "with_only_the_seven_nearest_put_down_to_the_array": 0.84, "with_the_array's_own_slowing": 0.56, "weight_kept_percent": 64, "on_the_dopant_percent": 7.2, "mostly_in_its_shell": "p", "on_the_replaced_atom_when_undoped_percent": 0.3}, "notes": ["The mass with the dopant is rough, and may change much with the cell, since the band keeps only 59% of its weight at the sampled k-points."]}, "no_result": {"HSE06": "It wasn't run in this cell."}}, "run_times": ["PBEsol relaxation of a doped cell in VASP, 7 runs (72 atoms): 405 to 2,273 s each on 8 vCPUs (AMD EPYC).", "r²SCAN+rVV10 relaxation of a doped cell in VASP, 4 runs (72 to 150 atoms): 2,075 to 6,747 s each on 32 vCPUs (AMD EPYC, Intel Xeon).", "r²SCAN bands of the doped cell in VASP, 2 runs (150 atoms): 4,076 to 9,828 s each on 32 vCPUs (AMD EPYC, Intel Xeon).", "r²SCAN bands of the undoped cell in VASP (150 atoms): 2,495 s on 32 vCPUs (AMD EPYC).", "r²SCAN bands of the undoped cell with carriers in a uniform background in VASP (150 atoms): 2,523 s on 32 vCPUs (Intel Xeon).", "TASK bands of the doped cell in VASP (150 atoms): 7,011 s on 32 vCPUs (AMD EPYC).", "TASK bands of the undoped cell in VASP (150 atoms): 2,337 s on 32 vCPUs (Intel Xeon).", "TASK bands of the undoped cell with carriers in a uniform background in VASP (150 atoms): 1,052 s on 32 vCPUs (AMD EPYC).", "LAK bands of the doped cell in VASP (150 atoms): 6,297 s on 32 vCPUs (AMD EPYC).", "LAK bands of the undoped cell in VASP (150 atoms): 3,964 s on 32 vCPUs (AMD EPYC).", "LAK bands of the undoped cell with carriers in a uniform background in VASP (150 atoms): 2,312 s on 32 vCPUs (Intel Xeon).", "r²SCAN+rVV10 stress of the doped cell in VASP (150 atoms): 12,247 s on 32 vCPUs (AMD EPYC).", "r²SCAN+rVV10 stress of the undoped cell in VASP (150 atoms): 3,152 s on 32 vCPUs (AMD EPYC)."]}